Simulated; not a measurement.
{"formula": "Tl3Ac2PuSe6", "space_group": "C2/m", "property": "orbital make-up of the electronic states", "method": {"name": "r²SCAN+rVV10, with Löwdin's projections of the states", "program": "our DFT code", "known_error": "In our tests on 61 crystals, our DFT code and VASP agreed within 0.05 eV on a centre and 1 point on a share nine times in ten, but another choice of orbitals often changes a share by 10 to 60% of itself, and typically moves a centre by 0.1 eV, or by 0.3 for an early metal's d and 0.7 for a metal's p."}, "notes": ["Our DFT code projects the states on free atoms' orbitals, made orthogonal by Löwdin's method, and our own script averages over energy, so counts and shares are approximate.", "A shell's centre is the mean energy of the middle 80% of its filled states, over all its element's atoms, and its marks are the means around their 10% and 90% points. Its count includes its share of the bonds, so a formally empty shell has one too.", "Energies are from the valence-band top, and states are counted down to −12 eV, or −17 for Tl 6s, Tl 6p, Ac 6d, Pu 6d and Se 4p. A shell may have gaps between its marks, so its centre is a mean and needn't be a level. Weight in a distant band can pull a mark far out, and the centre too.", "In reality the 5f states of Pu are much changed by spin–orbit coupling and by correlation, which are left out, so their figures are only a rough guide.", "The shares of the highest filled and the lowest empty state are means over any states that are degenerate with them. Those within 0.3 eV can differ, since a flatter band nearby can outweigh that state.", "The rest of the states lies in shells that aren't named, such as most elements' outer s, or in no orbital, as between the atoms. Most metals' empty p shells aren't projected on, so their neighbours' counts and shares take in part of that weight.", "The d shells of Ac and Pu are wide enough to take in part of the neighbours' states, so their weight in the filled states can be too high.", "The f shell of Ac is empty in the free atom, so its count is mixed in from other states, and its weight in the filled states depends much on the projection.", "These states are calculated without spin–orbit coupling, which would split Se 4p and Tl 6p, and could mix or swap the make-up of the band edges.", "The remaining notes are on the crystal's structure and ground state.", "A partly filled 5f shell has several states in r²SCAN, and a calculation can end in one that is up to 0.1 eV per atom above the lowest, with another gap and another ranking of the magnetic orders.", "r²SCAN puts the filled 5f levels of plutonium too high and the empty ones too low, so the real gap may be much wider than r²SCAN's. The ground state leaves out spin–orbit coupling, which may narrow or close its gap.", "r²SCAN+rVV10 can choose the wrong magnetic order, or give one to a crystal that really has none."], "caution": "The crystal's structure or ground state is in some doubt; see the notes after the results.", "values": {"filled_shells": {"Tl 6s": {"electrons_per_atom": 1.9, "centre_eV": -4.56, "lower_mark_eV": -5.7, "upper_mark_eV": -1.1}, "Tl 6p": {"electrons_per_atom": 0.9, "centre_eV": null, "lower_mark_eV": null, "upper_mark_eV": -1.7}, "Ac 6d": {"electrons_per_atom": 1.8, "centre_eV": null, "lower_mark_eV": null, "upper_mark_eV": -1.4}, "Ac 5f": {"electrons_per_atom": 0.4, "centre_eV": -2.35, "lower_mark_eV": -7.5, "upper_mark_eV": -0.9}, "Pu 6d": {"electrons_per_atom": 2.0, "centre_eV": null, "lower_mark_eV": null, "upper_mark_eV": -1.4}, "Pu 5f": {"electrons_per_atom": 5.3, "centre_eV": -0.55, "lower_mark_eV": -1.8, "upper_mark_eV": -0.1}, "Se 4p": {"electrons_per_atom": 4.5, "centre_eV": -2.18, "lower_mark_eV": -3.8, "upper_mark_eV": -1.2}}, "shares_within_0.3_eV_of_the_valence_band_top_percent": {"Pu 5f": 90, "Se 4p": 7, "Ac 6d": 1, "Tl 6s": 1, "the rest": 1}, "shares_within_0.3_eV_of_the_conduction_band_bottom_percent": {"Pu 5f": 87, "Se 4p": 7, "Ac 6d": 2, "Tl 6p": 2, "Ac 5f": 1, "the rest": 1}, "shares_of_the_highest_filled_state_percent": {"Pu 5f": 73, "Se 4p": 21, "Tl 6s": 3, "Ac 5f": 1, "Ac 6d": 1, "the rest": 1}, "shares_of_the_lowest_empty_state_percent": {"Pu 5f": 89, "Ac 6d": 5, "Tl 6p": 2, "Se 4p": 2, "the rest": 1}, "other_spins_edge_below_the_valence_band_top_eV": 0.19, "other_spins_edge_above_the_conduction_band_bottom_eV": 0.94, "top_and_bottom_have_opposite_spins": false}, "structure": {"cell": {"a": 7.694, "b": 13.37, "c": 8.009, "beta": 108.77}, "sites": [["Tl", "2a", 0, 0, 0], ["Tl", "4g", 0, 0.3327, 0], ["Ac", "4h", 0, 0.1665, 0.5], ["Pu", "2d", 0, 0.5, 0.5], ["Se", "4i", 0.2549, 0, 0.72], ["Se", "8j", 0.2309, 0.3406, 0.7157]], "relaxed_in": "r²SCAN+rVV10", "starting_structure": "a calculated one from the Alexandria database"}, "ground_state": {"method": "r²SCAN+rVV10", "program": "our DFT code", "energy_above_hull_meV_per_atom": 26, "magnetic_order": "ferromagnetic", "kind_of_order_is_decided_in_this_method": false}, "notes_on_the_results": {"notes": ["Part of Tl 6p lies far down, among the s bands, which pull its lower mark down to −12.4 eV, and can pull its centre too, which comes out at −3.87 eV, so neither is given as a value.", "Part of Ac 6d lies far down, among the s bands, which pull its lower mark down to −12.3 eV, and can pull its centre too, which comes out at −3.74 eV, so neither is given as a value.", "Part of Pu 6d lies far down, among the s bands, which pull its lower mark down to −12.5 eV, and can pull its centre too, which comes out at −4.21 eV, so neither is given as a value.", "The remaining notes are on the crystal's structure and ground state.", "The ground state's moments on plutonium are the spins alone, without the orbital moments that spin–orbit coupling brings. The real moments on plutonium, and their order, may be quite different, or they may vanish.", "The magnetic order is undecided, since the states that were compared may fill their orbitals differently."]}, "run_times": {"this_property": ["Our DFT code, r²SCAN+rVV10 single point with density of states, 2 runs (12 atoms, 648-point k-mesh for the density of states, spin-polarised): 8.0 min (100 k-points) and 10 min (294 k-points) on 16 vCPUs (Intel Xeon)."]}}